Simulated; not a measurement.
{"formula": "SrScMg4", "space_group": "F-43m", "property": "Bader charges", "method": {"name": "r²SCAN, with Bader's analysis of the density", "program": "our DFT code", "known_error": "In our tests on over 100 crystals, our DFT code's and VASP's mean charges of an element differed by 0.01 e in the median, and by about 0.3 e at most, in perchlorates, where our DFT code's match a calculation with all the electrons."}, "notes": ["A Bader charge is not an oxidation state: in a salt it's usually smaller, and in an alloy it also counts how the atoms share the space.", "Our own script averages the atoms' charges, and gives any maximum of the density on a bond between two like atoms of a non-metal or metalloid to those atoms.", "Electrons between the atoms, as in an electride, count as an atom's unless the density has a maximum there."], "caution": "Some of these results are doubtful; see the notes after them.", "structure": {"cell": {"a": 8.648}, "sites": [["Sr", "4a", 0, 0, 0], ["Sc", "4c", 0.25, 0.25, 0.25], ["Mg", "16e", 0.6238, 0.6238, 0.6238]], "relaxed_in": "r²SCAN", "starting_structure": "a calculated one from the Alexandria database"}, "values": {"mean_charges_e": {"Sr": 1.16, "Sc": 0.83, "Mg": null}, "mean_basin_volumes_Å3": {"Sr": 22.4, "Sc": 23.6, "Mg": 27.2}, "electrons_outside_the_atoms_per_formula_unit": null}, "ground_state": {"method": "r²SCAN", "program": "our DFT code", "energy_above_hull_meV_per_atom": 75, "magnetic_order": "none"}, "notes_on_the_results": {"notes": ["The density has maxima away from the nuclei, whose 0.66 electrons per formula unit belong to no atom.", "Some are so faint that a small change of the density could remove them. Mg has −0.33 e with them and about −0.50 without, so its charge is not settled.", "The basins leave out 4% of the cell, where the density is under 0.001 electrons per bohr³ or belongs to no atom."]}, "run_times": {"this_property": ["Our DFT code, r²SCAN single point with Bader charges (6 atoms, 8×8×8 k-mesh): 23 s on 4 vCPUs (Intel Xeon)."]}}